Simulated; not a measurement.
{"formula": "Mg2Ru2SnGe", "space_group": "P4mm", "property": "Bader charges", "method": {"name": "r²SCAN, with Bader's analysis of the density", "program": "our DFT code", "known_error": "In our tests on over 100 crystals, our DFT code's and VASP's mean charges of an element differed by 0.01 e in the median, and by about 0.3 e at most, in perchlorates, where our DFT code's match a calculation with all the electrons."}, "notes": ["A Bader charge is not an oxidation state: in a salt it's usually smaller, and in an alloy it also counts how the atoms share the space.", "Our own script averages the atoms' charges, and gives any maximum of the density on a bond between two like atoms of a non-metal or metalloid to those atoms.", "Electrons between the atoms, as in an electride, count as an atom's unless the density has a maximum there.", "The values leave out spin–orbit coupling."], "structure": {"cell": {"a": 4.257, "c": 6.173}, "sites": [["Mg", "1a", 0, 0, 0], ["Mg", "1b", 0.5, 0.5, 0.4107], ["Ru", "2c", 0.5, 0, 0.7179], ["Sn", "1a", 0, 0, 0.4603], ["Ge", "1b", 0.5, 0.5, 0.9254]], "relaxed_in": "r²SCAN", "starting_structure": "a calculated one from the Open Quantum Materials Database"}, "values": {"mean_charges_e": {"Mg": 1.58, "Ru": -1.0, "Sn": -0.58, "Ge": -0.57}, "mean_basin_volumes_Å3": {"Mg": 6.7, "Ru": 21.2, "Sn": 30.7, "Ge": 25.2}}, "ground_state": {"method": "r²SCAN", "program": "our DFT code", "energy_above_hull_meV_per_atom": 16, "magnetic_order": "none"}, "run_times": {"this_property": ["Our DFT code, r²SCAN single point with Bader charges (6 atoms, 768 k-points): 22 s on 4 vCPUs (AMD EPYC)."]}}